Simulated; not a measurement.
{"formula": "Cu2HgF4", "space_group": "C2/c", "property": "band gap", "method": {"name": "HSE06, without phonons or spin–orbit coupling", "program": "dft", "known_error": "In our tests HSE06 left no gap in two magnets that are measured to have one of about 1 eV or more."}, "notes": ["The calculation keeps the crystal's symmetry, so it could miss a gap that needs orbitals or charges to order, or atoms to pair.", "The remaining notes are on the crystal's structure and ground state.", "Without a U, r²SCAN can turn an insulating oxide or halide with moments into a metal.", "r²SCAN can give a metal moments that are too large, or that the real one lacks, and can choose the wrong order."], "caution": "The crystal's structure or ground state is in some doubt; see the notes after the results.", "structure": {"cell": {"a": 9.709, "b": 8.811, "c": 5.525, "beta": 115.82}, "sites": [["Cu", "4a", 0, 0, 0], ["Cu", "4c", 0.25, 0.25, 0], ["Hg", "4e", 0, 0.4833, 0.25], ["F", "8f", 0.0909, 0.1958, 0.0946], ["F", "8f", 0.1888, 0.0881, 0.7461]], "relaxed_in": "r²SCAN", "starting_structure": "a calculated one from the Alexandria database"}, "values": {"band_gap_eV": 0.0, "sizes_of_the_largest_moments_within_atomic_spheres_μB": {"Cu": 0.74}}, "ground_state": {"method": "r²SCAN", "program": "dft", "energy_above_hull_meV_per_atom": 76, "band_gap_eV": 0.0, "band_gap_with_spin_orbit_eV": 0.0, "magnetic_order": "ferromagnetic", "kind_of_order_is_decided_in_this_method": false}, "notes_on_the_results": {"notes": ["Neither spin has a gap at the Fermi level in HSE06.", "The remaining notes are on the crystal's structure and ground state.", "The magnetic order is undecided, since the lowest states are too close to rank with confidence."]}, "run_times": {"this_property": ["HSE06 single point with band energies, 2 runs (14 atoms, 75 k-points, bands at 13 k-points, spin-polarised): 78 s to 2.1 min each on 16 vCPUs (Intel Xeon).", "PBEsol+U single point, 2 runs (14 atoms, 12 k-points, spin-polarised): 9 to 11 s each on 4 vCPUs (Intel Xeon).", "PBEsol+U search for the lowest filling of the orbitals (14 atoms, 12 k-points, spin-polarised, light settings): 1.9 min on 4 vCPUs (Intel Xeon).", "Together these used 64 vCPU-minutes."]}}